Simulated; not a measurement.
{"formula": "CoTe2O5", "space_group": "Pnma", "property": "relaxed structure and formation energy", "method": {"name": "r²SCAN+U (U = 2.3 eV on Co)", "program": "our DFT code", "known_error": "On oxides and halides with a U in our tests, it missed measured formation enthalpies by 0.03 eV per atom and volumes by 1% on average. Its competing phases and elements may have used any of our builds. Put on one zero, their energies agreed within 0.13 meV per atom in nine of ten, but about one magnetic run in fifty ended in another state."}, "notes": ["A learned potential took the relaxation's first steps, and DFT finished it. No distortion of lower symmetry was looked for, except any that an order of spins or orbitals brings, so the crystal may be unstable against one.", "The values with spin–orbit coupling rest on a further run, with no atom moved and the spins started along c. All the others leave it out. In our tests on six compounds, our DFT code and VASP differed by 0.01 eV per atom on average in the coupling's effect on the formation energy.", "The hull is built from a list of measured and predicted phases of these elements, in the same method. Most of those were relaxed by a learned potential and then loosely by DFT, which in a few left the potential's cell as it was.", "The energies of the metals with a U, and of O₂, F₂ and Cl₂, each have a shift that is fitted to measured formation enthalpies.", "A label such as Te1 counts that element's sites, in the structure's order.", "The formation energy is relative to Co's fitted energy, trigonal Te and O₂'s fitted energy.", "The relaxed crystal is itself among the listed phases, one from the Materials Project.", "In our tests on oxides, the gap in r²SCAN with a U missed measured ones by 0.5 eV on average, and was about as often too wide as too narrow.", "r²SCAN+U can choose the wrong magnetic order, or give one to a crystal that really has none."], "caution": "Some of these results are doubtful; see the notes after them.", "structure": {"cell": {"a": 8.949, "b": 12.222, "c": 8.626}, "sites": [["Co", "8d", 0.012, 0.1206, 0.0172], ["Te", "4c", 0.1034, 0.25, 0.7024], ["Te", "4c", 0.3282, 0.25, 0.1833], ["Te", "8d", 0.1496, 0.5131, 0.3394], ["O", "4c", 0.1179, 0.25, 0.1605], ["O", "4c", 0.4723, 0.25, 0.6261], ["O", "8d", 0.0142, 0.6325, 0.3985], ["O", "8d", 0.1197, 0.5113, 0.1234], ["O", "8d", 0.16, 0.6308, 0.8224], ["O", "8d", 0.1865, 0.1081, 0.8513]], "relaxed_in": "r²SCAN+U (U = 2.3 eV on Co)", "before_relaxation": {"source": "a calculated one from the Materials Project", "space_group": "Pnma", "cell": {"a": 9.096, "b": 12.272, "c": 8.651}, "sites": [["Co", "8d", 0.014, 0.121, 0.0156], ["Te", "4c", 0.1047, 0.25, 0.6993], ["Te", "4c", 0.3316, 0.25, 0.182], ["Te", "8d", 0.1508, 0.5125, 0.3401], ["O", "4c", 0.1219, 0.25, 0.1583], ["O", "4c", 0.47, 0.25, 0.6303], ["O", "8d", 0.0091, 0.6277, 0.4055], ["O", "8d", 0.1191, 0.512, 0.1215], ["O", "8d", 0.1561, 0.6294, 0.8233], ["O", "8d", 0.1902, 0.1137, 0.8521]]}}, "values": {"formation_energy_eV_per_atom": -1.223, "energy_above_hull_meV_per_atom": 14, "band_gap_eV": 2.97, "gap_is_direct": false, "least_direct_gap_eV": 2.98, "density_g_per_cm3": 5.55, "volume_Å3_per_atom": 14.74, "magnetic_order": "antiferromagnetic", "kind_of_order_is_decided_in_this_method": true, "net_moment_μB_per_formula_unit": 0.0, "formation_energy_with_spin_orbit_eV_per_atom": -1.209, "band_gap_with_spin_orbit_eV": 2.9, "dimensions_of_bonding": 3, "is_polar": false, "nearest_neighbours_Å": {"Te–O": 1.87, "Co–O": 2.04}, "neighbours": {"Co": "6 O at 2.04 to 2.22 Å [CoO₆ octahedron, angles 77 to 103°]", "Te1": "5 O (1 at 1.89, 2 at 1.98 and 2 at 2.28 Å)", "Te2": "3 O at 1.89 Å [TeO₃ trigonal pyramid]", "Te3": "4 O (3 at 1.87 to 1.96 and 1 at 2.45 Å) [TeO₃ trigonal pyramid]", "O1, O2 and O4": "1 Te at 1.88 to 1.89 Å and 2 Co at 2.04 to 2.22 Å", "O3": "2 Te at 1.96 and 1.98 Å (139° apart)", "O5 and O6": "2 Te (1 at 1.87 to 1.89 and 1 at 2.28 to 2.45 Å) and 1 Co at 2.07 to 2.12 Å"}, "shortest_distances_of_other_pairs_Å": {"Co–Co": 2.97}, "lowest_mixture_of_other_formulas": [{"formula": "Co2Te3O8", "space_group": "C2/c", "share_of_atoms": 0.812, "formation_energy_eV_per_atom": -1.256, "structure_is_from": "the Materials Project"}, {"formula": "TeO2", "space_group": "P4_32_12", "share_of_atoms": 0.188, "formation_energy_eV_per_atom": -1.155, "structure_is_from": "the Materials Project"}], "energy_above_that_mixture_meV_per_atom": 14}, "notes_on_the_results": {"notes": ["Its formula gives only the ratio of its atoms. Judged by their distances, some form TeO3 groups.", "Through its 6 O, Co shares edges with 2 Co and 1 Te, and corners with 6 Te. Through its 5 O, Te1 shares edges with 2 Co, and corners with 4 Te (Te–O–Te 134 to 139°). Through its 3 O, Te2 shares corners with 4 Co and 2 Te (Te–O–Te 123°). Through its 4 O, Te3 shares corners with 4 Co and 3 Te (Te–O–Te 123 to 139°).", "Another structure of this formula, one from the Materials Project in space group Pbcn, lies 10 meV per atom above the crystal.", "Occupations of the d shells' natural orbitals, out of 1 for each spin, with U = 2.3 eV on Co: Co, majority 1.00 × 3, 0.99 × 2 and minority 0.99 × 2, 0.12, 0.10, 0.04.", "The electrons with a U may settle in several states, and this is the lowest that a search found in this cell.", "The band gap is indirect, from Γ to a point near k = (0, 0, 0.25). At their nearest, the two edges' k-points lie 0.18 Å⁻¹ apart. The least direct gap lies at Γ. Here k is in the reciprocal axes of the conventional cell."]}, "run_times": {"relaxation_and_ground_state": ["The learned potential PET-OMat, first guess at the structure, which DFT may not use (64 atoms): 13 s on 4 vCPUs (Intel Xeon).", "Our DFT code, r²SCAN+U single point, 6 runs (64 atoms, spin-polarised): from 78 s (8 k-points, light settings) to 15 min (54 k-points) on 4 vCPUs, summing to 27 min.", "Our DFT code, r²SCAN+U single point, 2 runs (64 atoms, 54 k-points, spin-polarised): 79 s to 3.0 min each on 16 vCPUs (AMD EPYC).", "Our DFT code, r²SCAN+U search for the lowest filling of the orbitals (64 atoms, 4 k-points, spin-polarised, light settings): 28 s on one H100 GPU.", "Our DFT code, r²SCAN+U search for the lowest filling of the orbitals (64 atoms, 4 k-points, spin-polarised, light settings): 3.5 min on 4 vCPUs (Intel Xeon 6975P-C).", "Our DFT code, r²SCAN+U relaxation (64 atoms, 18 k-points, spin-polarised, 9 steps): 3.1 min on 16 vCPUs (Intel Xeon).", "Our DFT code, r²SCAN+U single point, 35 runs (light settings): from 22 s (64 atoms, 18 k-points) to 2.5 min (64 atoms, 18 k-points, spin-polarised) on 16 vCPUs, summing to 36 min.", "Our DFT code, r²SCAN+U single point with band energies, 3 runs (64 atoms, spin-polarised): from 67 s (8 k-points, bands at 17 k-points) to 3.2 min (54 k-points, bands at 60 k-points) on 16 vCPUs (Intel Xeon), summing to 6.1 min.", "Our DFT code, r²SCAN+U+SOC single point with band energies (64 atoms, 8 k-points, bands at 17 k-points): 27 min on 32 vCPUs (AMD EPYC).", "Together these used 30 vCPU-hours and 28 s of an H100."]}}